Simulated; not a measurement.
{"material": "Zn0.67Mg0.33O with Ce on 2.08% of the cation sites and compensating vacancies on 2.08% of the cation sites, stress-free", "series": ["Zn0.67Mg0.33O with 1 X on cation sites and 1 cation vacancy, in a cell of 48 formula units, stress-free: the element X changes", "Zn0.67Mg0.33O with n Ce on cation sites and n cation vacancies, in a cell of 48 formula units, stress-free: the number n changes"], "method": "Plane-wave PAW DFT in our DFT code, with static nuclei, in a neutral periodic cell of 48 formula units, Zn30Mg16CeO48. Structures were searched with the learned potential PET-MAD, which also proposed the steps, and relaxed on r²SCAN+rVV10's forces at the k-point (¼, ¼, ¼). Values in r²SCAN, PBEsol and LDA are each relaxed again in that functional, on its own lattice, and HSE06's are single points on the r²SCAN+rVV10 structures. Energies, gaps and charges are taken on four k-points that include Γ, after a search for lower electronic states, which also tries spin in the main method, and in the others if the gap is narrow. A gap is between the last filled and the first empty level there, a defect's included. The smooth cutoff is centred at 570 eV, or 510 eV in HSE06. The cell's size and c/a are free, and it keeps its hexagonal shape. The cations are in one fixed quasi-random arrangement. Coordinations are Hoppe's effective ones, with their weighted bond lengths. The dopants' and vacancies' sites aren't searched again in the reversed state, so it can differ in energy. Uniform reversal is a climbing elastic band on which the columns of atoms along c are held in step. The atoms are otherwise free. A barrier is its top over the starting state. That top wasn't tested for a second unstable direction, so a lower way may lie beside it. The polarisation is half the charge that a reversal moves along c, by Berry phases. Those phases, and the images' and the reversed state's energies, are at (¼, ¼, ¼). The steepest slope is the field along c at which the band's own path would run downhill throughout. Nothing is relaxed in a field, so it only estimates the intrinsic coercive field. Real films switch by nuclei and moving walls, at lower fields. The free path holds no atoms, and its barrier depends on the cell's size. It was searched with PET-MAD, on which its way between the saddles rests. The other methods have only the saddle that is highest in the main one.", "known_errors": ["The checks against measurements give mean differences, for r²SCAN+rVV10 unless another method is named. Our marks were set beforehand. A value's is in brackets, and changes between compositions or stresses have to be within 50% of their size, with 80% going the right way.", "The polarisation, against the remanent one of AlScN, AlBN, AlYN, AlGdN, GaScN and ZnMgO films: 7% off on 15 values (mark 10%); the changes are 37% off; 6 of 6 go the right way. This met our marks.", "The steepest slope of a uniform reversal's energy against its polarisation, in stress-free cells, against alloy films' coercive fields: 4.0 times as large on 9 values (mark 50%). This missed our marks. In clamped AlScN it's 6 times. Films switch by nuclei and moving walls.", "That slope's relative changes, against those of coercive fields: the changes are 39% off; 12 of 14 go the right way. This met our marks.", "Barriers have no measured values. Other dopants weren't checked, nor the effects of vacancies.", "VASP's r²SCAN+rVV10 differs by 1% on 6 barriers (of 228 meV per formula unit on average).", "In undoped crystals, on 24 barriers (of 409 meV per formula unit on average), the differences from the RPA are 3% for r²SCAN+rVV10, 4% for r²SCAN, 8% for PBEsol, 4% for LDA and 2% for HSE06.", "The free path is searched twice, the second time harder, and the lower sound one is kept. ", "Our DFT code warns that the Berry phases' mesh is coarse, but 2×2×4 k-points changed 7 polarisations by 0.2% at most.", "Another quasi-random arrangement of the dopants changed 12 uniform barriers by 4% on average, and 19 meV per formula unit at most."], "doubts": ["Some of these results are doubtful; see the notes after them."], "starting_state": {"r²SCAN+rVV10": {"a_A": 3.235, "c_A": 5.184, "c_over_a": 1.602, "mean_u": 0.3797, "least_and_most_buckling_of_a_column_A": [0.61, 0.7], "volume_per_cation_site_A3": 23.49, "by_element": {"Zn": {"coordination": 4.0, "bond_A": 1.971, "bader_charge_e": 1.27}, "Mg": {"coordination": 4.0, "bond_A": 1.96, "bader_charge_e": 1.73}, "Ce": {"coordination": 4.4, "bond_A": 2.2, "bader_charge_e": 2.33}, "O": {"coordination": 3.9, "bond_A": 1.97, "bader_charge_e": -1.42}}}, "gap_eV": {"r²SCAN+rVV10": 1.46, "HSE06": 2.99}}, "uniform_reversal": {"by the layered hexagonal structure": {"motion": "Each buckled layer flattens, and buckles the other way.", "barrier_meV_per_formula_unit": {"r²SCAN+rVV10": 56.1, "r²SCAN": 62.7, "PBEsol": 61.0, "LDA": 57.4, "HSE06": 75.8}, "polarisation_uC_per_cm2": {"r²SCAN+rVV10": 85.4, "r²SCAN": 85.1, "PBEsol": 85.6, "LDA": 87.9}, "steepest_slope_as_a_field_there_and_back_MV_per_cm": {"r²SCAN+rVV10": [12.0, 10.7], "r²SCAN": [14.5, 12.2], "PBEsol": [14.7, 11.4], "LDA": [14.4, 11.3]}, "reversed_state's_energy_meV_per_formula_unit": {"r²SCAN+rVV10": 0.8, "r²SCAN": 0.9, "PBEsol": 0.5, "LDA": 0.4}, "r²SCAN+rVV10": {"anions'_mean_travel_against_the_cations_A": 1.246, "effective_charge_of_an_anion_over_that_travel_e": -2.01, "images": {"charge_switched_uC_per_cm2": [0.0, 6.8, 15.3, 26.3, 39.6, 54.1, 86.2, 114.4, 130.3, 144.6, 155.7, 164.1, 170.7], "energy_meV_per_formula_unit": [0.0, 6.0, 20.6, 38.2, 51.6, 56.3, 47.6, 53.5, 48.7, 35.4, 19.3, 6.3, 0.8], "largest_force_left_eV_per_A": 0.06}}, "top": {"r²SCAN+rVV10": {"a_A": 3.396, "c_A": 4.52, "c_over_a": 1.331, "mean_u": 0.4598, "least_and_most_buckling_of_a_column_A": [0.18, 0.2], "volume_per_cation_site_A3": 22.58, "by_element": {"Zn": {"coordination": 4.1, "bond_A": 2.001, "bader_charge_e": 1.29}, "Mg": {"coordination": 4.3, "bond_A": 2.001, "bader_charge_e": 1.74}, "Ce": {"coordination": 3.4, "bond_A": 2.13, "bader_charge_e": 2.29}, "O": {"coordination": 4.1, "bond_A": 2.003, "bader_charge_e": -1.44}}}, "gap_eV": {"r²SCAN+rVV10": 1.59, "HSE06": 3.21}}}}, "lowest_free_path_found": {"search": "PET-MAD relaxed 10 paths, towards 1 reversed state. The one that was kept, by its r²SCAN+rVV10 top, began as the route by the layered hexagonal structure, taken as a moving front. It has 2 high summits in PET-MAD, of which r²SCAN+rVV10 refined 1.", "barrier_meV_per_formula_unit": {"r²SCAN+rVV10": 49.1, "r²SCAN": 56.0, "PBEsol": 53.6, "LDA": 52.7, "HSE06": 63.5}, "note": "Its columns are in step at its top, as at a saddle of uniform reversal, though a single atom can lead the motion there. That top is lower than the bands above found.", "r²SCAN+rVV10": {"barrier_eV_per_cell": 2.36, "columns_at_the_top": {"under a fifth of the way": 0, "on their way": 24, "over four fifths of the way": 0}}, "top": {"r²SCAN+rVV10": {"a_A": 3.411, "c_A": 4.516, "c_over_a": 1.324, "mean_u": 0.5354, "least_and_most_buckling_of_a_column_A": [-0.24, 0.0], "volume_per_cation_site_A3": 22.76, "by_element": {"Zn": {"coordination": 4.1, "bond_A": 2.001, "bader_charge_e": 1.29}, "Mg": {"coordination": 4.4, "bond_A": 2.011, "bader_charge_e": 1.74}, "Ce": {"coordination": 4.7, "bond_A": 2.156, "bader_charge_e": 2.27}, "O": {"coordination": 4.2, "bond_A": 2.01, "bader_charge_e": -1.44}}}, "gap_eV": {"r²SCAN+rVV10": 1.31, "HSE06": 2.88}}}, "changes": {"from": "ZnO with Mg on 33.3% of the cation sites, stress-free", "the barrier to uniform reversal by the layered hexagonal structure, in meV per formula unit": {"r²SCAN+rVV10": 4.9, "r²SCAN": 2.9, "PBEsol": 1.7, "LDA": 1.0, "HSE06": 5.8, "methods_agree_on_the_sign": "too close to tell"}, "the barrier on the lowest free path found, in meV per formula unit": {"r²SCAN+rVV10": -2.0, "r²SCAN": -3.8, "PBEsol": -5.7, "LDA": -3.6, "HSE06": -6.5, "methods_agree_on_the_sign": "too close to tell"}, "the polarisation that reverses by the layered hexagonal structure, in μC/cm²": {"r²SCAN+rVV10": 2.9, "r²SCAN": 2.9, "PBEsol": 3.0, "LDA": 3.0, "methods_agree_on_the_sign": "yes"}}, "r²SCAN+rVV10_structure_at_the_top_by_the_layered_hexagonal_structure": {"cell_A": [[10.189, 0.0, 0.0], [0.0, 11.765, 0.0], [0.0, 0.0, 9.04]], "fractional_positions": {"Zn": "0.0152 0.0040 0.9716; 0.1764 0.2493 0.9783; 0.0052 0.1707 0.2301; 0.0123 0.0036 0.4936; 0.1693 0.2538 0.4817; 0.0037 0.1720 0.7315; 0.1627 0.4198 0.7316; 0.1998 0.9246 0.2271; 0.9975 0.5091 0.4463; 0.9967 0.6615 0.7257; 0.1789 0.9151 0.7329; 0.3413 0.1674 0.2376; 0.4941 0.4051 0.2382; 0.5102 0.2412 0.4890; 0.3357 0.4957 0.9855; 0.4863 0.7504 0.9811; 0.5198 0.9102 0.2338; 0.4865 0.7465 0.4774; 0.5163 0.9121 0.7271; 0.8347 0.2484 0.9801; 0.6729 0.1567 0.2293; 0.6866 0.9898 0.4663; 0.8357 0.2504 0.4803; 0.6755 0.1570 0.7320; 0.8371 0.4181 0.7303; 0.6587 0.4867 0.9801; 0.6648 0.4917 0.4776; 0.8113 0.7321 0.5024; 0.6437 0.6545 0.7352; 0.8467 0.9097 0.7402", "Mg": "0.1665 0.4117 0.2263; 0.9983 0.5058 0.0029; 0.1540 0.7505 0.9785; 0.1568 0.7515 0.4799; 0.3501 0.9994 0.9729; 0.5065 0.2428 0.9701; 0.3460 0.9967 0.4856; 0.3362 0.1652 0.7237; 0.4958 0.4111 0.7202; 0.3144 0.6674 0.2258; 0.3293 0.4983 0.4738; 0.3236 0.6620 0.7334; 0.6882 0.9893 0.9969; 0.8294 0.4118 0.2270; 0.8180 0.7311 0.9542; 0.6381 0.6506 0.2205", "Ce": "0.9296 0.8415 0.2360", "O": "0.0267 0.0050 0.2073; 0.1764 0.2449 0.2097; 0.0034 0.1657 0.4619; 0.1651 0.4158 0.4502; 0.0082 0.9998 0.7181; 0.1704 0.2522 0.7107; 0.0051 0.1684 0.9604; 0.1646 0.4180 0.9682; 0.9984 0.4854 0.2159; 0.1508 0.7651 0.2093; 0.9851 0.6794 0.4636; 0.1754 0.9189 0.4588; 0.9991 0.4986 0.6928; 0.1623 0.7508 0.7088; 0.9934 0.6656 0.9477; 0.1805 0.9168 0.9608; 0.3592 0.0037 0.2063; 0.5072 0.2432 0.1995; 0.3378 0.1639 0.4731; 0.4954 0.4075 0.4727; 0.3456 0.9965 0.7116; 0.5088 0.2424 0.7196; 0.3376 0.1635 0.9479; 0.4932 0.4092 0.9462; 0.3349 0.4986 0.2194; 0.4827 0.7484 0.2101; 0.3194 0.6658 0.4542; 0.5113 0.9124 0.4646; 0.3306 0.4990 0.7002; 0.4883 0.7460 0.7089; 0.3196 0.6636 0.9651; 0.5172 0.9135 0.9568; 0.6870 0.9887 0.2186; 0.8361 0.2443 0.2096; 0.6735 0.1588 0.4601; 0.8303 0.4142 0.4523; 0.6848 0.9917 0.7047; 0.8357 0.2501 0.7110; 0.6748 0.1550 0.9620; 0.8336 0.4167 0.9655; 0.6567 0.4865 0.2102; 0.8021 0.7240 0.1861; 0.6505 0.6589 0.4502; 0.8542 0.9007 0.4594; 0.6654 0.4934 0.7074; 0.8146 0.7429 0.7282; 0.6449 0.6543 0.9654; 0.8560 0.9014 0.9718"}}, "notes_on_the_results": {"doubts": ["The free path reaches the same state as the route by the layered hexagonal structure over a lower top whose rows are also in step, so that band's barrier may be only an upper bound. The rest of the free path needn't be uniform, though."]}, "run_times": ["one route's r²SCAN+rVV10 relaxations and elastic bands in our DFT code, with starts and steps from PET-MAD (95 atoms): 857 s on 8 vCPUs (AMD EPYC 9755).", "a search for paths with PET-MAD, and its r²SCAN+rVV10 saddles in our DFT code, 2 runs (95 atoms): 2,491 to 6,701 s each on 16 vCPUs (AMD EPYC 9755).", "r²SCAN+rVV10 single points in our DFT code, with a search for lower electronic states and Bader charges (95 atoms): 903 s on 8 vCPUs (AMD EPYC 9755).", "the phases, bands and saddle relaxed again in r²SCAN, in our DFT code, with steps from PET-MAD (95 atoms): 1,300 s on 8 vCPUs (AMD EPYC 9755).", "r²SCAN single points in our DFT code, with a search for lower electronic states (95 atoms): 347 s on 8 vCPUs (AMD EPYC 9755).", "the phases, bands and saddle relaxed again in PBEsol, in our DFT code, with steps from PET-MAD (95 atoms): 1,006 s on 8 vCPUs (AMD EPYC 9755).", "PBEsol single points in our DFT code, with a search for lower electronic states (95 atoms): 252 s on 8 vCPUs (AMD EPYC 9755).", "the phases, bands and saddle relaxed again in LDA, in our DFT code, with steps from PET-MAD (95 atoms): 1,151 s on 8 vCPUs (AMD EPYC 9755).", "LDA single points in our DFT code, with a search for lower electronic states (95 atoms): 238 s on 8 vCPUs (AMD EPYC 9755).", "HSE06 single points in our DFT code, with a search for lower electronic states (95 atoms): 58 s on one H100.", "r²SCAN+rVV10 single points in our DFT code, with a search for lower electronic states and Berry phases (95 atoms): 536 s on 8 vCPUs (AMD EPYC 9755).", "r²SCAN single points in our DFT code, with a search for lower electronic states and Berry phases (95 atoms): 454 s on 8 vCPUs (AMD EPYC 9755).", "PBEsol single points in our DFT code, with a search for lower electronic states and Berry phases (95 atoms): 463 s on 8 vCPUs (AMD EPYC 9755).", "LDA single points in our DFT code, with a search for lower electronic states and Berry phases (95 atoms): 468 s on 8 vCPUs (AMD EPYC 9755)."]}